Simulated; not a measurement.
{"formula": "Y5IrAg4", "space_group": "P4/mmm", "property": "electric field gradients and quadrupole couplings", "method": {"name": "r²SCAN", "program": "dft", "known_error": "In our tests on 74 crystals, 83 quadrupole couplings of various elements lay typically 10% from the measured ones, and within 25% four times in five, though small ones can be far off."}, "notes": ["Spin–orbit coupling is left out, which can move the gradients at and beside Ir. In our tests it moved some heavy elements' by next to nothing, and Bi's in Bi₂Se₃ by over half."], "caution": "Some of these results are doubtful; see the notes after them.", "values": {"sites": null}, "structure": {"cell": {"a": 3.552, "c": 18.225}, "sites": [["Y", "1a", 0, 0, 0], ["Y", "2g", 0, 0, 0.2038], ["Y", "2g", 0, 0, 0.4108], ["Ir", "1d", 0.5, 0.5, 0.5], ["Ag", "2h", 0.5, 0.5, 0.1013], ["Ag", "2h", 0.5, 0.5, 0.3053]], "relaxed_in": "r²SCAN", "starting_structure": "a calculated one from the Alexandria database"}, "ground_state": {"method": "r²SCAN", "program": "dft", "energy_above_hull_meV_per_atom": 23, "magnetic_order": "none"}, "notes_on_the_results": {"notes": ["The gradients are for atoms at rest. Vzz is the tensor's principal value of largest size, in 10²¹ V/m², and η its asymmetry. C_Q is the size of eQVzz/h, for ¹⁹¹Ir, which has spin 3/2 and Q = +816 mb (Stone, IAEA, INDC(NDS)-0833, 2021). A site's number counts its element's sites in the structure's order. None is given as a value, since a gradient at Ir didn't settle.", "The gradient at Ir didn't settle, since its Vzz of about −1.42 changes by 0.50 on a coarser mesh of k-points.", "Vzz at other sites: Y1 −0.65, Y2 −1.76, Y3 +1.23, Ag1 −0.23, Ag2 +0.13. Vzz at Ag is unsure, since it changes much with the k-points.", "At another element's site that isn't called unsure, a coarser mesh of k-points may change the gradient by up to a quarter, or by 0.04 × 10²¹ V/m² where it is small."]}, "run_times": {"this_property": ["r²SCAN single point with electric field gradients (10 atoms, 1,734 k-points, 800 eV cutoff): 55 s on 16 vCPUs (AMD EPYC).", "r²SCAN single point with electric field gradients (10 atoms, 800 k-points, 800 eV cutoff): 1.9 min on 4 vCPUs (AMD EPYC).", "Together these used 22 vCPU-minutes."]}}